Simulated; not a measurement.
{"formula": "Cu2ZnSiTe4", "space_group": "I-42m", "property": "Seebeck coefficient against doping and temperature", "of": {"carriers": "holes"}, "method": {"name": "Boltzmann equation at a constant relaxation time, on HSE06's bands with spin–orbit coupling, as our own script fitted them to its levels and r²SCAN's", "program": "The DFT code and BoltzTraP2 26.3.1", "known_error": "In our tests on 16 doped crystals with gaps under 1 eV in r²SCAN, it missed 66 measured coefficients by 20 μV/K in the median, and nine in ten by under 70."}, "notes": ["BoltzTraP2 interpolated the bands from 179 k-points that symmetry leaves distinct, and misses further points near the edges by about 1 meV.", "Each mass is that of one parabolic band with as many holes and the same conductivity or Seebeck coefficient. Those are of the holes alone, and count the undoped crystal's own among them.", "The values without an axis are for grains of all orientations side by side.", "While one sign of carrier conducts, the coefficient depends on how the relaxation time changes with energy, and not on its length. The second set of values has scattering in proportion to the density of states, which in doped crystals missed measurements by more, nearly always falling short, and sometimes had the wrong sign.", "Doping only moves the Fermi level in the static crystal's bands, which is crude at 10²¹ per cm³. Phonon drag and polarons are left out, and whether the crystal can be so doped or so heated isn't calculated.", "The remaining notes are on the crystal's structure and ground state.", "r²SCAN+rVV10 puts Cu's and Ag's filled d levels too high, so such a compound's gap is typically 0.6 to 1.1 eV too narrow, and can close.", "With spin–orbit coupling a gap in r²SCAN+rVV10 is usually too narrow, so it needn't be nearer the real one than the gap without."], "caution": "Some of these results are doubtful; see the notes after them.", "values": {"net_doping_per_cm3": [1e+18, 1e+19, 1e+20, 1e+21], "seebeck_coefficient_microvolt_per_K": {"300 K": [417, 233, 85, 30], "600 K": [526, 331, 156, 60], "900 K": [500, 394, 212, 90]}, "seebeck_coefficient_with_scattering_by_density_of_states_microvolt_per_K": {"300 K": [318, 153, 46, 8], "600 K": [442, 252, 94, 17], "900 K": [373, 311, 136, 26]}, "seebeck_coefficient_by_axis_microvolt_per_K": {"a": {"300 K": [413, 231, 86, 31], "600 K": [525, 331, 156, 63], "900 K": [491, 396, 214, 93]}, "c": {"300 K": [425, 237, 85, 27], "600 K": [526, 331, 154, 55], "900 K": [517, 392, 208, 82]}}, "conductivity_over_relaxation_time_1e18_per_ohm_m_s": {"300 K": [0.069, 0.68, 6.5, 49], "600 K": [0.064, 0.64, 6.1, 48], "900 K": [0.067, 0.6, 5.7, 47]}, "conductivity_over_relaxation_time_by_axis_1e18_per_ohm_m_s": {"a": {"300 K": [0.069, 0.67, 6.3, 49], "600 K": [0.063, 0.63, 5.9, 48], "900 K": [0.066, 0.58, 5.6, 47]}, "c": {"300 K": [0.07, 0.71, 6.8, 48], "600 K": [0.067, 0.67, 6.3, 47], "900 K": [0.068, 0.62, 5.9, 45]}}, "undoped_seebeck_coefficient_microvolt_per_K": {"600 K": -201, "900 K": -136}, "undoped_seebeck_coefficient_with_scattering_by_density_of_states_microvolt_per_K": {"600 K": -380, "900 K": -270}, "undoped_seebeck_coefficient_by_axis_microvolt_per_K": {"a": {"600 K": -246, "900 K": -175}, "c": {"600 K": -99, "900 K": -43}}, "undoped_conductivity_over_relaxation_time_1e18_per_ohm_m_s": {"600 K": 0.0011, "900 K": 0.033}, "undoped_conductivity_over_relaxation_time_by_axis_1e18_per_ohm_m_s": {"a": {"600 K": 0.0012, "900 K": 0.035}, "c": {"600 K": 0.001, "900 K": 0.03}}, "undoped_carriers_of_each_sign_per_cm3": {"600 K": 6600000000000000.0, "900 K": 2.1e+17}, "fermi_level_below_the_valence_band_top_eV": {"300 K": [-0.05, 0.02, 0.13, 0.45], "600 K": [-0.17, -0.05, 0.11, 0.43], "900 K": [-0.31, -0.14, 0.07, 0.42]}, "conductivity_mass_in_electron_masses": {"300 K": [0.41, 0.41, 0.44, 0.58], "600 K": [0.44, 0.44, 0.46, 0.59], "900 K": [0.47, 0.47, 0.49, 0.61]}, "seebeck_mass_in_electron_masses": {"300 K": [0.55, 0.59, 0.64, 1.0], "600 K": [0.64, 0.65, 0.69, 1.0], "900 K": [0.72, 0.72, 0.76, 1.1]}, "highest_power_factor_over_relaxation_time_1e10_W_per_m_K2_s": {"300 K": 5.1, "600 K": 17, "900 K": 37}, "doping_at_that_power_factor_per_cm3": {"300 K": 5e+19, "600 K": 1e+21, "900 K": 1e+21}, "seebeck_coefficient_at_that_power_factor_microvolt_per_K": {"300 K": 126, "600 K": 60, "900 K": 90}, "with_a_coefficient_of_at_least_100_microvolt_per_K": {"highest_power_factor_over_relaxation_time_1e10_W_per_m_K2_s": {"600 K": 16, "900 K": 36}, "doping_at_that_power_factor_per_cm3": {"600 K": 3e+20, "900 K": 7e+20}, "seebeck_coefficient_at_that_power_factor_microvolt_per_K": {"600 K": 101, "900 K": 101}}, "gap_of_these_bands_eV": 0.84}, "structure": {"cell": {"a": 5.948, "c": 11.838}, "sites": [["Cu", "4d", 0, 0.5, 0.25], ["Zn", "2a", 0, 0, 0], ["Si", "2b", 0, 0, 0.5], ["Te", "8i", 0.2423, 0.2423, 0.3703]], "relaxed_in": "r²SCAN+rVV10", "starting_structure": "a calculated one from the Materials Project"}, "ground_state": {"method": "r²SCAN+rVV10", "program": "dft", "energy_above_hull_meV_per_atom": 9, "magnetic_order": "none"}, "notes_on_the_results": {"notes": ["The bands are r²SCAN's, corrected by a fit to HSE06's own levels at 37 k-points. Near the edges the fit misses a point that is left out of it by about 5 meV, on average.", "The bands have a gap of 0.84 eV, against a gap of 0.35 eV in r²SCAN with spin–orbit coupling. HSE06 was made self-consistent on a thin k-mesh, which can widen a narrow gap by about 0.05 eV.", "Within 0.3 eV of their top, the valence bands have maxima at Γ (one valley) and at Γ (one valley, 0.04 eV lower).", "The undoped crystal's own electrons and holes change the coefficient by 10 μV/K or more up to 10¹⁸ per cm³ at 900 K, and the second set's often at heavier doping and lower temperature too. Those values hang on the gap, and on giving electrons and holes the same relaxation time.", "The undoped values hang on the gap, and the coefficient above all on the assumption that electrons and holes have the same relaxation time. At 600 K they hold only for a perfect crystal, since a real one's defects can outnumber so few carriers. At 300 K the gap is too wide for the sums to give them.", "The highest power factor is sought among the dopings of 10¹⁷ to 10²¹ per cm³ that give the coefficient the carriers' own sign, and leave the Fermi level within 0.5 eV of the gap. At 600 and 900 K it is still rising at one of those limits. At 600 and 900 K its coefficient is under 100 μV/K in size, so the carriers' own conduction of heat would leave a poor thermoelectric."]}, "run_times": {"this_property": ["r²SCAN single point, 2 runs (8 atoms): 9 s (75 k-points) and 12 s (200 k-points) on 4 vCPUs.", "r²SCAN single point with band energies, 2 runs (8 atoms, 147 k-points): 12 s (bands at 7 k-points) and 35 s (bands at 70 k-points) on 4 vCPUs.", "r²SCAN+SOC single point with band energies, 7 runs (8 atoms, 5×5×5 k-mesh): from 22 s (bands at 14 k-points) to 59 s (bands at 94 k-points) on 16 vCPUs, summing to 4.5 min.", "Gaussian-process model of a hybrid's correction to the bands, 3 runs: 1 s each on 4 vCPUs (AMD EPYC), summing to 3 s.", "HSE06+SOC single point with band energies, 2 runs (8 atoms, 16 k-points, light settings): 5.3 min (bands at 14 k-points) and 8.6 min (bands at 18 k-points) on 16 vCPUs (AMD EPYC).", "BoltzTraP2, band interpolation and Boltzmann transport (8 atoms, 12 bands, 179 irreducible k-points): 9 s on 4 vCPUs (AMD EPYC).", "BoltzTraP2, band interpolation and search for valleys (8 atoms, 12 bands, 179 irreducible k-points): 7 s on 4 vCPUs (AMD EPYC).", "Together these used 5.0 vCPU-hours."]}}